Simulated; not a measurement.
{"material": "amorphous Hf₃₃Al₂₉La₂₅Zr₁₃ oxide", "family": "amorphous high-κ oxides", "design": {"base": "Hf", "second": "Al", "second_percent": 29, "third": "Zr", "third_percent": 13, "fourth": "La", "fourth_percent": 25, "nitrogen": 0}, "nominal_atomic_percent": {"Al": 10.62, "Hf": 12.09, "La": 9.16, "O": 63.37, "Zr": 4.76}, "method": "The learned potential PET-MAD-S 1.6 cooled 6 melts of about 101 atoms (starting temperature 4300 to 4500 K) at 95 to 99 K/ps, with its pressure corrected to DFT's, to 45% of their starting temperature, and then to 300 K in a few ps. r²SCAN+rVV10 then relaxed each glass's atoms and volume at 0 K. Springs kept the hot anions from pairing. So fast a quench leaves more disorder than a real glass has, and the composition may really crystallise or unmix. VASP then calculated the cells in r²SCAN+rVV10 at one k-point, without spin. A learned potential proposes how the ions follow a strain or a field, and directions in which it slides are pinned. That can leave one cell's modulus a fifth too high. The moduli are Voigt's averages, an upper bound. Neighbours are counted within 1.32 times the cation's usual distance to its three nearest anions, and their means are over the cations. The mean bond length averages each kind of bond's median. The formation energy is from the elements' crystals and molecules, with no correction. The electrons' responses are plain r²SCAN's. The spectrum is of independent electrons on a finer mesh, with the empty bands raised by HSE06's shift. Tauc's line is fitted where α is 30,000 to 200,000 per cm, and no gap is given where it ends well below the cells' lowest transitions. The index is at 633 nm, from ε∞ in a finite field, with that spectrum's dispersion.", "check_against_measurements": {"summary": "Against measurements on dense films and bulk glasses of oxides and oxynitrides, this method's mean error, and its root-mean-square error in a change, were: density 1% low and 5% (45 cases); Young's modulus 18% low and 21% (29 cases); index 1% high and 3% (34 cases); dielectric constant κ 3% low and 37% (76 cases); Tauc gap 13% low and 23% (31 cases, and 1 with no value). Over amorphous materials of all sorts, they were 1% high and 2% for 50 bond lengths, and 1% high and 13% for 53 coordination numbers. No formation energy or thermal conductivity was compared.", "properties": {"density": {"bar": "met", "least_change_taken_as_resolved": "12%"}, "Young's modulus": {"bar": "missed, with an error in a change of 21% (23% among films), against a bar of 11% and 64% for predicting no change", "least_change_taken_as_resolved": "26%"}, "refractive index": {"bar": "missed, with an error in a change of 4.1% among films, against a bar of 3.5% and 19% for predicting no change", "least_change_taken_as_resolved": "7%"}, "dielectric constant κ": {"bar": "missed, with an error in a change of 37% (45% among films), against a bar of 15% and 90% for predicting no change", "least_change_taken_as_resolved": "57%"}, "Tauc gap": {"bar": "missed, with an error in a change of 23%, against a bar of 9% and 39% for predicting no change", "least_change_taken_as_resolved": "26%"}, "mean bond length": {"bar": "missed, with an error in a change of 2.7% among films, against a bar of 2% and 22% for predicting no change", "least_change_taken_as_resolved": "4%"}, "mean coordination number": {"bar": "missed, with an error in a change of 13% (15% among films), against a bar of 10% and 69% for predicting no change", "least_change_taken_as_resolved": "17%"}}}, "density_g_per_cm3": {"mean": 6.401, "standard_error": 0.029, "cells": 6}, "youngs_modulus_gpa": {"mean": 110.979, "standard_error": 3.105, "cells": 6}, "refractive_index": {"mean": 1.973, "standard_error": 0.003, "cells": 4}, "static_dielectric_constant": {"mean": 16.995, "standard_error": 0.642, "cells": 4}, "tauc_gap_ev": {"mean": 5.501, "standard_error": 0.066, "cells": 4}, "mean_coordination": {"mean": 5.829, "standard_error": 0.038, "cells": 6}, "mean_bond_length_angstrom": {"mean": 2.159, "standard_error": 0.009, "cells": 6}, "formation_energy_ev_per_atom": {"mean": -3.594, "standard_error": 0.003, "cells": 6}, "neighbours": {"Al": {"O": {"number": 4.292, "median_distance_angstrom": 1.779}}, "Hf": {"O": {"number": 6.123, "median_distance_angstrom": 2.096}}, "La": {"O": {"number": 7.164, "median_distance_angstrom": 2.52}}, "O": {"Al": {"number": 0.727, "median_distance_angstrom": 1.779}, "Hf": {"number": 1.164, "median_distance_angstrom": 2.096}, "La": {"number": 1.026, "median_distance_angstrom": 2.52}, "Zr": {"number": 0.453, "median_distance_angstrom": 2.114}}, "Zr": {"O": {"number": 6.0, "median_distance_angstrom": 2.114}}}, "spectrum": {"note": "Near and below the gap it includes the defect states that so fast a quench leaves.", "photon_energy_ev": [4.5, 5.0, 5.5, 6.0, 6.5, 7.0, 7.5, 8.0, 8.5], "epsilon_2": [0.0, 0.006, 0.027, 0.304, 1.077, 2.352, 3.482, 4.09, 4.444]}, "notes_on_the_results": {"remarks": ["HSE06's highest filled and lowest empty levels at Γ, which may be a defect's, lie 4.89, 5.39, 5.49, 5.16 eV apart in the cells. It puts the six levels on each side of the gap 1.18 eV further apart, on average, than r²SCAN does.", "Tauc's line is fitted to the cells' mean r²SCAN spectrum of independent electrons, raised by that much, where α is 30,000 to 200,000 cm⁻¹. α first reaches 10,000 cm⁻¹ at 5.70 eV and 100,000 cm⁻¹ at 6.35 eV.", "The cells' own indices are 1.980, 1.967, 1.976, 1.968, and those cells' mean density is 6.397 g/cm³."]}, "run_times": ["melt and quench on the learned potential PET-MAD-S 1.6 (with VASP's single points, to correct its pressure), 6 runs (98 to 104 atoms): 7,492 to 12,654 s each on 4 vCPUs (AMD EPYC).", "r²SCAN+rVV10 relaxation in VASP, 6 runs (98 to 104 atoms): 364 to 1,035 s each on 16 vCPUs (AMD EPYC, Intel Xeon).", "r²SCAN response to a field in VASP, 4 runs (98 to 101 atoms): 1,517 to 3,140 s each on 16 vCPUs (AMD EPYC, Intel Xeon).", "r²SCAN+rVV10 force constants in VASP, 4 runs (98 to 101 atoms): 647 to 1,019 s each on 16 vCPUs (AMD EPYC, Intel Xeon).", "r²SCAN+rVV10 elastic constants in VASP, 6 runs (98 to 104 atoms): 1,201 to 3,324 s each on 16 vCPUs (AMD EPYC, Intel Xeon).", "HSE06 levels in VASP, 4 runs (98 to 101 atoms): 217 to 338 s each on 16 vCPUs (AMD EPYC, Intel Xeon).", "r²SCAN optical spectrum in VASP, 4 runs (98 to 101 atoms): 736 to 1,213 s each on 16 vCPUs (AMD EPYC, Intel Xeon)."]}